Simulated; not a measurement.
{"formula": "RbHgV2Br8", "space_group": "C2/m", "property": "effective masses", "method": {"name": "r²SCAN+U+rVV10 without spin–orbit coupling or phonons, as the bare bands' conductivity masses, averaged over each edge's carriers at 300 K", "program": "The DFT code and BoltzTraP2 26.3.1", "known_error": "Our tests don't cover masses that fail their checks, or that are from a gap under 0.1 eV."}, "notes": ["Values are capped at 50 mₑ. A heavier mass is only rough, and the interpolation's noise can make it far too light.", "These masses can depend strongly on the U, and with the same U two codes differed by a quarter in one of our tests. Real carriers in such a crystal may hop as small polarons, which are left out.", "The remaining notes are on the crystal's structure and ground state.", "In our tests on five chlorides and bromides, the gap in r²SCAN with a U was up to 1.5 eV too narrow.", "r²SCAN+U+rVV10 can choose the wrong magnetic order, or give one to a crystal that really has none."], "caution": "Some of these results are doubtful; see the notes after them.", "values": {"electron_mass_mₑ": null, "hole_mass_mₑ": null}, "structure": {"cell": {"a": 13.467, "b": 7.422, "c": 8.468, "beta": 107.8}, "sites": [["Rb", "2a", 0, 0, 0], ["Hg", "2d", 0, 0.5, 0.5], ["V", "4i", 0.2109, 0, 0.6921], ["Br", "4i", 0.1614, 0, 0.3995], ["Br", "4i", 0.3957, 0, 0.8013], ["Br", "8j", 0.138, 0.2548, 0.787]], "relaxed_in": "r²SCAN+U+rVV10 (U = 1 eV on V)", "starting_structure": "a calculated one from the Alexandria database"}, "ground_state": {"method": "r²SCAN+U+rVV10", "program": "dft", "energy_above_hull_meV_per_atom": 174, "magnetic_order": "antiferromagnetic", "kind_of_order_is_decided_in_this_method": false}, "notes_on_the_results": {"notes": ["Carrier masses, by BoltzTraP2 on the DFT code's bands in r²SCAN+U+rVV10 without spin–orbit coupling, whose gap is 0.07 eV. They are averaged over the carriers in all of a band edge's valleys at 300 K, with one relaxation time. The figures in these notes are only a guide, and aren't given as values.", "Electrons: 0.53 mₑ along b, 0.64 at 3° from a and 7.15 at 3° from the normal to the ab plane, with a harmonic mean of 0.84. Their density-of-states mass, with all bands and valleys, is 0.92 mₑ. At the edge's own wavevector, the next band of its spin lies 1.56 eV higher. Among the states within 0.1 eV of the edge, that vertical distance falls to about 1.47 eV.", "Holes: 1.90 mₑ along b, 4.56 along a and 110 normal to the ab plane, with a harmonic mean of 3.97. Their density-of-states mass, with all bands and valleys, is 5.44 mₑ. At the edge's own wavevector, the next band of its spin lies 0.53 eV lower. Among the states within 0.1 eV of the edge, that vertical distance falls to about 0.34 eV.", "The magnetic cell is twice as large as the crystal's primitive cell. That folds the bands, so the next band can be the same one, brought from another wavevector.", "With a gap under 0.1 eV the masses are unsure, since a slight error in the levels could close it, or change a light mass greatly.", "The remaining notes are on the crystal's structure and ground state.", "The crystal's relaxation began in space group R-3 with 12 atoms in the primitive cell, and didn't keep that symmetry.", "The magnetic order is undecided, since the lowest states are too close to rank with confidence."]}, "run_times": {"this_property": ["r²SCAN+U+rVV10 single point with band energies, 6 runs (24 atoms, 140 k-points, spin-polarised): from 2.0 min (bands at 38 k-points) to 8.0 min (bands at 320 k-points) on 16 vCPUs (Intel Xeon), summing to 24 min.", "BoltzTraP2, band interpolation and Boltzmann transport (24 atoms, 8 bands, 549 irreducible k-points): 5 s on 4 vCPUs (Intel Xeon).", "Together these used 6.3 vCPU-hours."]}}